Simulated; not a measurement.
{"formula": "MnPd3Al2", "space_group": "P4/mmm", "property": "electric field gradients and quadrupole couplings", "method": {"name": "r²SCAN", "program": "our DFT code", "known_error": "In our tests on 74 crystals, none a known magnet or with a U, 83 quadrupole couplings lay typically 10% from the measured ones, but small ones can be far off, and in four salts with nearly degenerate d orbitals Fe's Mössbauer splittings were mostly 1.6 to 3 times too large."}, "notes": ["The gradients are for atoms at rest. Vzz is the tensor's principal value of largest size. A coupling is the size of eQVzz/h, for the isotope's tabulated quadrupole moment Q (Stone, IAEA, INDC(NDS)-0833, 2021). A site's number counts its element's sites in the structure's order.", "The gradients are those of the magnetic state, whose order, uneven filling of the orbitals or slight distortion can give a site a gradient or an asymmetry that the structure's symmetry forbids. Where it makes a site's atoms differ, the largest is given. An NQR line leaves out the hyperfine field of that order, which would split it.", "The remaining notes are on the crystal's structure and ground state.", "r²SCAN can give a metal moments that are too large, or that the real one lacks, and can choose the wrong order."], "caution": "Some of these results are doubtful; see the notes after them.", "structure": {"cell": {"a": 2.997, "c": 9.672}, "sites": [["Mn", "1a", 0, 0, 0], ["Pd", "1d", 0.5, 0.5, 0.5], ["Pd", "2h", 0.5, 0.5, 0.1831], ["Al", "2g", 0, 0, 0.3369]], "relaxed_in": "r²SCAN", "starting_structure": "a calculated one from the Alexandria database"}, "values": {"sites": {"Mn": {"Vzz_1e21_V_per_m2": -1.28, "asymmetry": 0.0, "isotope": "55Mn", "quadrupole_coupling_size_MHz": 10.2, "highest_NQR_line_MHz": 3.05}, "Pd1": {"Vzz_1e21_V_per_m2": 1.06, "asymmetry": 0.0, "isotope": "105Pd", "quadrupole_coupling_size_MHz": 16.9, "highest_NQR_line_MHz": 5.07}, "Pd2": {"Vzz_1e21_V_per_m2": 1.25, "asymmetry": 0.0, "isotope": "105Pd", "quadrupole_coupling_size_MHz": 19.9, "highest_NQR_line_MHz": 5.96}, "Al": {"Vzz_1e21_V_per_m2": -0.01}}}, "ground_state": {"method": "r²SCAN", "program": "our DFT code", "energy_above_hull_meV_per_atom": 18, "magnetic_order": "antiferromagnetic"}, "notes_on_the_results": {"notes": ["By Löwdin's projections, Al's p orbital along the axis of Vzz holds 0.83 electrons, and the two across it 0.76 each on average. These counts move charge from anions to cations, so they compare only between sites with like neighbours, and to about 0.03 electron. In our tests an imbalance of under 0.2 electron followed the gradient poorly.", "The gradient at Pd1 and Pd2 is what is left of large parts that cancel. In our repeats of gradients over 0.3 × 10²¹ V/m² that passed our other checks, our DFT code's and VASP's sizes differed by over a quarter at 3 of 36 sites of Pd and 12 of 55 of Pt.", "At Mn, Pd1 and Pd2, a coarser mesh of k-points may change the gradient by up to a quarter, or by 0.04 × 10²¹ V/m² where it is small.", "At Al the asymmetry comes out as 0.00, with Vzz along c, and 27Al's coupling and highest NQR line as 0.042 and 0.012 MHz. Only Vzz is given as a value, and it shows only that the gradient is near zero, since in a metal so small a one may be mostly the k-mesh's noise."]}, "run_times": {"this_property": ["Our DFT code, r²SCAN single point with electric field gradients, 2 runs (12 atoms, spin-polarised): 18 s (576 k-points) and 20 s (1,125 k-points) on 16 vCPUs (AMD EPYC).", "Our DFT code, r²SCAN single point (12 atoms, 512 k-points, spin-polarised): 15 s on 16 vCPUs (AMD EPYC).", "Together these used 14 vCPU-minutes."]}}